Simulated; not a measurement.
{"formula": "Ca6ON2F3", "space_group": "C2/m", "property": "effective masses", "method": {"name": "r²SCAN without spin–orbit coupling or phonons, as the bare bands' conductivity masses, averaged over each edge's carriers at 300 K", "program": "The DFT code and BoltzTraP2 26.3.1", "known_error": "We have no test on magnets or on bands as narrow as its holes', whose masses depend strongly on the functional, and whose real carriers often hop as small polarons."}, "notes": ["A carrier's mass is the harmonic mean over directions.", "The distance to the next band is the least at one k-point, among the states within 0.1 eV of the edge.", "The masses are averaged over magnetic domains.", "The moments are held in their order, which a real crystal may have lost at 300 K. Another order, even of nearly the same energy, can halve or double a heavy mass.", "The remaining notes are on the crystal's structure and ground state.", "r²SCAN can choose the wrong magnetic order, or give one to a crystal that really has none."], "structure": {"cell": {"a": 5.962, "b": 10.833, "c": 6.037, "beta": 105.02}, "sites": [["Ca", "4i", 0.2825, 0, 0.7852], ["Ca", "8j", 0.2236, 0.1674, 0.2253], ["O", "2a", 0, 0, 0], ["N", "4g", 0, 0.334, 0], ["F", "2d", 0, 0.5, 0.5], ["F", "4h", 0, 0.2244, 0.5]], "relaxed_in": "r²SCAN", "starting_structure": "a calculated one from the Alexandria database"}, "values": {"electron_mass_mₑ": 1.1, "electron_masses_by_direction_mₑ": {"at 12° from the normal to the ab plane": 0.75, "at 12° from a": 1.4, "along b": 1.7}, "electron_density_of_states_mass_mₑ": 1.1, "effective_density_of_conduction_states_at_300_K_per_cm3": 2.9e+19, "distance_to_the_next_conduction_band_of_its_spin_eV": 0.48, "hole_mass_mₑ": 7.1, "hole_masses_by_direction_mₑ": {"along [101]": 3.5, "along b": 9.3, "along [10−1]": 28}, "hole_density_of_states_mass_mₑ": 12, "effective_density_of_valence_states_at_300_K_per_cm3": 1.1e+21, "distance_to_the_next_valence_band_of_its_spin_eV": 1.72}, "ground_state": {"method": "r²SCAN", "program": "dft", "energy_above_hull_meV_per_atom": 77, "magnetic_order": "antiferromagnetic"}, "notes_on_the_results": {"notes": ["The magnetic cell is twice as large as the crystal's primitive cell. That folds the bands, so the next band can be the same one, brought from another wavevector.", "The remaining notes are on the crystal's structure and ground state.", "Each spin is spread over several atoms or lies between them. The spin density's absolute value adds up to 0.91 μB per formula unit, and the moments within atomic spheres, without their signs, to 0.16. The state that counts as parallel spins has a net moment of 1.00 μB per formula unit."]}, "run_times": {"this_property": ["r²SCAN single point with band energies, 5 runs (24 atoms, 120 k-points, spin-polarised): from 1.7 min (bands at 71 k-points) to 4.2 min (bands at 268 k-points) on 16 vCPUs (Intel Xeon), summing to 15 min.", "r²SCAN single point with band energies (24 atoms, 120 k-points, bands at 1 k-point, spin-polarised): 3.4 min on 4 vCPUs (Intel Xeon).", "BoltzTraP2, band interpolation and Boltzmann transport (24 atoms, 6 bands, 600 irreducible k-points): 8 s on 4 vCPUs (AMD EPYC).", "Together these used 4.2 vCPU-hours."]}}